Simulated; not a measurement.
{"formula": "SrWO4", "space_group": "I4_1/a", "property": "relaxed structure and ground state", "method": {"name": "PBE+D3", "program": "dft", "in_general": "The crystal is relaxed with density functional theory in a plane-wave PAW code, using PBE+D3, with spin. That is PBE, a GGA functional, with the D3(BJ) correction for dispersion forces. DFT starts from a learned potential's guess (PET-MAD or PET-OMat) where that lies near the starting structure, and from the starting structure too where the guess goes far. A few collinear magnetic orders are tried wherever a moment survives, and the relaxation keeps the starting symmetry unless such an order lowers it. All this is at 0 K, for perfectly ordered crystals, without zero-point energy, spin–orbit coupling or a Hubbard U."}, "values": {"volume_Å3_per_atom": 14.78, "density_g_per_cm3": 6.28, "formation_energy_eV_per_atom": -2.714, "band_gap_eV": 4.44, "least_direct_gap_eV": 4.44, "magnetic_order": "none"}, "structure": {"origin_choice": 2, "cell": {"a": 5.441, "c": 11.982}, "sites": [["Sr", "4a", 0, 0.25, 0.125], ["W", "4b", 0, 0.25, 0.625], ["O", "16f", 0.1407, 0.0133, 0.7077]], "relaxed_in": "PBE+D3", "starting_structure": "a calculated one from the Materials Project", "before_relaxation": {"space_group": "I4_1/a", "origin_choice": 2, "cell": {"a": 5.44, "c": 11.94}, "sites": [["Sr", "4a", 0, 0.25, 0.125], ["W", "4b", 0, 0.25, 0.625], ["O", "16f", 0.1422, 0.0144, 0.708]]}}, "notes_on_the_results": {"notes": ["Relaxed SrWO₄: space group I4_1/a, 12 atoms in the primitive cell, 14.78 Å³ per atom, 6.28 g/cm³", "Neighbours: Sr has 8 O (4 at 2.58 and 4 at 2.62 Å) [SrO₈ triangular dodecahedron]. W has 4 O at 1.80 Å [WO₄ tetrahedron]. O has 1 W at 1.80 Å and 2 Sr at 2.58 and 2.62 Å. The shortest Sr–W distance is 3.85 Å.", "Formation energy: −2.714 eV per atom, from fcc Sr (space group Fm-3m), bcc W (space group Im-3m) and O₂ molecules.", "Magnetism: no moments survive from a start with parallel spins.", "Band gap (PBE+D3): 4.44 eV, direct, at Γ."]}, "run_times": {"this_calculation": ["PBE+D3 single point, 2 runs (12 atoms): 12 s (75 k-points, spin-polarised) and 15 s (200 k-points) on 4 vCPUs (Intel Xeon).", "PBE+D3 relaxation (12 atoms, 75 k-points, 6 steps): 16 s on 4 vCPUs (Intel Xeon).", "PBE+D3 single point with band energies, 2 runs (12 atoms, 75 k-points): 3 s (bands at 3 k-points) and 5 s (bands at 49 k-points) on 4 vCPUs (AMD EPYC).", "s-dftd3, D3 dispersion energies at several volumes (12 atoms): 1 s on 4 vCPUs (AMD EPYC).", "Together these used 3.5 vCPU-minutes."]}}